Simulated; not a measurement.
{"formula": "ZrB12", "space_group": "Fm-3m", "property": "the elastic constants, and the bulk, shear and Young's moduli", "method": {"name": "small strains, starting from the crystal as relaxed in PBEsol", "program": "our DFT code", "run_in": "PBEsol", "as_run": ["Our DFT code strained the relaxed crystal, in PBEsol."], "in_general": "The cell is strained slightly along each independent direction, its atoms are relaxed, and the elastic constants are read from the stresses, in the ground state's own method and magnetic order. The moduli are Hill's means for a dense polycrystal at 0 K. They say how a perfect crystal gives at first, and nothing of when it yields or breaks. Our DFT code, VASP or ABINIT gives the forces and stresses, and our own scripts fit the constants to them. Outside our DFT code they also relax the atoms, and they correct VASP's stress for its cutoff."}, "notes": ["Our DFT code strained the relaxed crystal, in PBEsol."], "structure": {"cell": {"a": 7.365}, "sites": [["Zr", "4a", 0, 0, 0], ["B", "48i", 0.5, 0.1695, 0.1695]], "relaxed_in": "PBEsol", "starting_structure": "a measured one from the Crystallography Open Database"}, "values": {"bulk_modulus_in_GPa": 241, "shear_modulus_in_GPa": 208, "Young's_modulus_in_GPa": 484}, "notes_on_the_results": {"notes": ["Elastic constants in GPa (atoms relaxed under strains of about 2%): C₁₁ = 442, C₁₂ = 140, C₄₄ = 258.", "A polycrystal, by Hill's mean: bulk modulus 241 GPa, shear modulus 208 GPa, Young's modulus 484 GPa, Poisson's ratio 0.16."]}, "run_times": {"this_calculation": ["Our DFT code, PBEsol relaxation in a fixed cell for the elastic constants, 2 runs (13 atoms, 13×13×13 k-mesh, 5 steps): 10 to 19 s each on 16 vCPUs (AMD EPYC)."]}}